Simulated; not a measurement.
{"series": "WF4*, on the clean faces of conductors", "what_changes": "the face", "about": "These values are gathered from the members' own records, and the series may have further members that aren't given here. A pair of members is compared in the methods that have both. The methods disagree on it if two put it in opposite orders, each by more than any stated margin, and it's otherwise too close to tell if one is within that margin. Signs are counted likewise. A percentage is null where the mean size is within the margin. Agreement between methods doesn't show that they're right.", "quantities": [{"quantity": "the energy of WF4(g) → WF4*, in eV", "methods_and_checks": ["Plane-wave PAW DFT. rev-vdW-DF2 made the structures and vibrations, from starts that learned potentials proposed, and r²SCAN+rVV10, optB88-vdW and RPBE are single points on those structures. optB88-vdW is close kin to rev-vdW-DF2, so their agreement shows little, and RPBE has no dispersion, so it binds large fragments too weakly. A star marks what is adsorbed. Each fragment is alone in its cell on a clean face, where a film that grows is crowded and rough. Energies are electronic, with no zero-point energy unless they say so. Against 9 binding energies of H, O and small molecules on Ru, Rh and Ir, derived from measurements, the mean absolute error was 0.33 eV (29% of the mean size) in rev-vdW-DF2, 0.49 (43%) in r²SCAN+rVV10, 0.33 (29%) in optB88-vdW and 0.29 (25%) in RPBE. In rev-vdW-DF2, all of them were too strong. RPBE's error is mostly that of NH₃ and two alkanes, which it binds too weakly or not at all. In rev-vdW-DF2, 7 differences between them of over 0.2 eV (0.61 on average) were 25% off, and 100% had the right sign. So rev-vdW-DF2 missed our pass mark (0.2 eV and 25%, with differences under 50% off and 85% right in sign). Trends between faces are barely tested. No measured case had a halogen, a precursor or a large ligand, or was on Mo or a compound. In all 26 whole reactions that were checked against tabulated enthalpies (of metal halides, carbonyls and RuO₄), all four methods put the way from the gaseous precursor to the film too far uphill, by a mean 1.6 to 1.9 eV a molecule (47% to 57% of the mean size). Their spread doesn't show this error, and how it's shared among the steps is unknown."], "members": [{"member": "W(110)", "rev-vdW-DF2": -4.34, "r²SCAN+rVV10": -4.85, "optB88-vdW": -4.33, "RPBE": -3.2}, {"member": "tetragonal WSi₂(112)", "note": "In DFT 4 of its 6 starts didn't stay whole, and the lowest of those became WF3* + F*, so this minimum may be a high and short-lived one, whose energy is no guide to how strongly the face binds it.", "rev-vdW-DF2": -2.55, "r²SCAN+rVV10": -2.77, "optB88-vdW": -2.58, "RPBE": -1.76}], "agreement": {"margin": 0.05, "all methods but RPBE": {"on_each_member's_sign": {"agree": 2, "disagree": 0}, "on_each_pair's_order": {"agree": 1, "disagree": 0}}, "all methods": {"on_each_member's_sign": {"agree": 2, "disagree": 0}, "on_each_pair's_order": {"agree": 1, "disagree": 0}}, "r²SCAN+rVV10 against rev-vdW-DF2": {"on_each_member's_sign": {"agree": 2, "disagree": 0}, "on_each_pair's_order": {"agree": 1, "disagree": 0}, "mean_difference": -0.365, "mean_absolute_difference_as_percent_of_the_mean_size": 10.6, "mean_absolute_difference_in_changes_between_members_as_percent_of_their_mean_size": 16.2}, "optB88-vdW against rev-vdW-DF2": {"on_each_member's_sign": {"agree": 2, "disagree": 0}, "on_each_pair's_order": {"agree": 1, "disagree": 0}, "mean_difference": -0.01, "mean_absolute_difference_as_percent_of_the_mean_size": 0.6, "mean_absolute_difference_in_changes_between_members_as_percent_of_their_mean_size": 2.2}, "RPBE against rev-vdW-DF2": {"on_each_member's_sign": {"agree": 2, "disagree": 0}, "on_each_pair's_order": {"agree": 1, "disagree": 0}, "mean_difference": 0.965, "mean_absolute_difference_as_percent_of_the_mean_size": 28.0, "mean_absolute_difference_in_changes_between_members_as_percent_of_their_mean_size": 19.6}}}]}